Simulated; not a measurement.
{"subject": "Diffusion of one W adatom on Al(111) with Sn in a quarter of its top layer", "series": ["Adatoms on Al(111) with Sn in a quarter of its top layer, in which the adatom changes", "W adatoms on Al(111), with a solute in a quarter of its top layer, in which the solute changes"], "substrate": "The cell has Al₆₀Sn₄ and one adatom, in 11.28 × 11.28 Å at 60°, and is 22.4 Å high. It was cut from the fcc crystal (a = 3.990 Å in r²SCAN+rVV10), with close-packed rows along x, and its lowest 32 atoms are held. The added element's arrangement is a chosen model, p(2×2), and wasn't compared with others, such as mixed, clustered or misfitted ones. The clean slab was relaxed in each semilocal method, also from one random shake, which found nothing lower by over 0.02 eV. The lowest site's slab was also relaxed without its adatom. That found nothing lower in r²SCAN+rVV10, PBEsol and RPBE, though in r²SCAN+rVV10, PBEsol and RPBE the whole top layer has moved with the adatom on it, which may depend on the cell's size. No other reconstruction was tried, whatever the real face does.", "method": {"r²SCAN+rVV10": "Plane-wave PAW in the DFT code, with a cutoff of 450 eV (the middle of a smooth one), 3 × 3 k-points centred on Γ, Gaussian smearing of 0.15 eV extrapolated to zero, and a dipole correction. Spin is collinear, with a free moment. Each site and saddle is converged to 0.03 eV/Å on DFT's own forces, and each saddle's DFT curvature along its path is negative or nearly zero, unless a doubt says otherwise. Forces had an SCF tolerance of 1e-6 eV an atom, which is looser than the default. Each energy had the default, and the program's search for lower electronic states.", "PBEsol": "Converged in the same way at its own lattice constant (+0.6%), with a cutoff of 420 eV. r²SCAN+rVV10's points didn't give its barriers, so it had a search of its own, from those paths.", "RPBE": "Converged in the same way at its own lattice constant (+1.9%), with a cutoff of 420 eV. Its points began at r²SCAN+rVV10's, and it had no search of its own for other sites or paths.", "search": "The learned potential PET-MAD-S v1.6.0, corrected to this case's 104 r²SCAN+rVV10 points, proposed the structures. From 8 unlike places it found 5 sites and traced 14 paths between sites, and 2 exchanges with one surface atom, of which DFT followed the lowest if it came within about 0.6 eV of the hops. Every energy here is DFT's, but which sites a saddle joins, and the stability of each point in other directions, rest on that corrected potential.", "left_out": "The energies have no zero-point or thermal part, and no spin–orbit coupling. The cell is neutral, and the surface has no defects but those named."}, "known_errors": ["No measurement on a strained, capped, alloyed or partly covered metal was compared. Against 87 measured barriers on flat faces, mostly of metals, r²SCAN+rVV10's median error is 26% (0.08 eV), more often too high than too low, which misses our mark of 20%. Between cases that share an adatom or a substrate and differ by over 0.1 eV, it has the right order in 169 of 186 pairs, with a mean error of 47% of the mean difference. The measurements have errors too, and those of different laboratories sometimes differ severalfold. On the 67 that all three have, the median errors are 25% in r²SCAN+rVV10, 26% in PBEsol and 19% in RPBE.", "Against 26 measured adsorption energies of metal atoms, nearly all on metals, r²SCAN+rVV10's median error is 26% (0.53 eV; always guessing the measured median gives 15%), and it binds too strongly in 21. That misses our mark of 10%.", "A harder search from other starts, begun on another potential, was made for 24 random cases of this sort. It changed none of 31 barriers by over 0.03 eV, and 2 more had a value in only one of the searches. Rearranged structures are only met by chance, and it met one over 0.1 eV below the usual search's lowest in 1 of those cases. In one its lowest site was 1.6 eV (20%) higher.", "In 15 random cases on flat metals, two more layers with a finer k-mesh and more vacuum changed barriers by a mean of 0.01 eV (2% of their mean size) and at most 0.03 eV, and adsorption energies by a mean of 0.04 eV (1% or less of their mean size) and at most 0.14 eV. In 1 case the larger cell gave no barrier. In one more the two cells' lowest sites were unlike structures, 2.8 eV apart.", "In 11 random cases on flat metals, a wider cell changed barriers by a mean of 0.01 eV (3% of their mean size) and at most 0.07 eV, and adsorption energies by a mean of 0.04 eV (1% of their mean size) and at most 0.11 eV. In one more the two cells' lowest sites were unlike structures, 1.1 eV apart."], "meanings": "An adsorption energy is from the clean slab and the free atom, and is negative where the atom binds. A barrier for hopping is the highest saddle on the lowest route that was found from the adatom's lowest site to a copy of it, less that site's energy. A structure counts as rearranged, and not as a site, if an atom of the slab has left its place, or if the adatom lies over 2 Å below where it would touch the slab from above (by covalent radii). In an exchange the adatom takes a surface atom's place, and that atom becomes the adatom. Its barrier also counts from the lowest site.", "doubts": ["Some of these results are doubtful; see the notes after them."], "energies_eV": {"barrier for hopping, in the easiest direction": {"r²SCAN+rVV10": 1.534, "PBEsol": 1.424, "RPBE": 1.386}, "barrier for exchange with a surface atom": {"r²SCAN+rVV10": 0.484, "PBEsol": 0.424, "RPBE": 0.437}, "adsorption energy": {"r²SCAN+rVV10": -5.683, "PBEsol": -6.441, "RPBE": -5.307}, "energy after an exchange, from the adatom's lowest site": {"r²SCAN+rVV10": -2.426}, "adsorption energy in the rearranged structure": {"r²SCAN+rVV10": -7.804}}, "agreement_between_methods": ["The barrier for hopping spans 0.148 eV among these 3 methods, or 10% of their mean size.", "The adsorption energy spans 1.134 eV among these 3 methods, or 20% of their mean size.", "Of the easiest hop and exchange, exchange is lower in r²SCAN+rVV10, PBEsol and RPBE.", "They agree on the sign of each energy that more than one of them gives."], "routes_in_r²SCAN+rVV10": {"barrier for hopping, in the easiest direction": "Routes of this height span the whole plane. On the corrected potential one of them has 8 moves, of 0.4, 0.1, 1.6, 1.6, 1.6, 1.6, 0.1 and 0.4 Å, and advances by (-5.6, 0.0) Å. A move of under 0.3 Å is the surface's own rearrangement, such as a dimer's flip.", "barrier for exchange with a surface atom": "On the corrected potential the Sn atom that is pushed out ends 4.5 Å from where the adatom was."}, "sites_and_saddles_in_r²SCAN+rVV10": {"lowest site": {"nearest_neighbours_A": "3 Al at 2.57, 1 Al at 2.65, 3 Sn at 2.68", "height_over_the_clean_slab's_outermost_atom_A": 0.28, "most_displaced_atom_of_the_slab": "Al, by 1.32 Å, with its neighbours 1 Al at 2.69, 2 Al at 2.70, 1 Al at 2.73, 1 Al at 2.74, 1 Al at 2.80, 1 Al at 2.87, 1 Sn at 3.16 Å", "adatom's_Hirshfeld_moment_muB": 0.0, "change_in_the_work_function_eV": 0.0, "atoms_around_the_adatom_A": "W 0.00 0.00 0.00; Al 0.25 -2.29 -1.15; Al 1.86 1.36 -1.15; Al -2.10 0.93 -1.15; Al 0.00 0.00 -2.65; Sn -0.32 2.61 0.50; Sn 2.42 -1.03 0.51; Sn -2.10 -1.59 0.51"}, "saddle of the hop": {"energy_over_the_lowest_site_eV": 1.534, "place": "0.5 Å from a bridge", "nearest_neighbours_A": "1 Al at 2.39, 1 Al at 2.54, 1 Al at 2.65, 1 Sn at 2.77, 1 Sn at 2.85", "height_over_the_clean_slab's_outermost_atom_A": 0.61, "most_displaced_atom_of_the_slab": "Sn, by 0.67 Å", "adatom's_Hirshfeld_moment_muB": 1.0, "cell's_moment_muB": 1.03, "change_in_the_work_function_eV": -0.04, "adatom's_rough_share_of_the_motion_along_the_path": 0.27, "atoms_around_the_adatom_A": "W 0.00 0.00 0.00; Al 1.16 -0.03 -2.10; Al -1.98 0.30 -1.57; Al -0.63 -2.14 -1.44; Sn -0.80 2.64 -0.21; Sn 2.00 -2.02 -0.13; Al 1.98 2.35 -1.31; Al -0.50 -0.60 -4.02; Al 3.80 0.05 -1.64"}, "saddle of the exchange": {"energy_over_the_lowest_site_eV": 0.484, "nearest_neighbours_A": "1 Al at 2.57, 2 Al at 2.59, 1 Al at 2.66, 1 Sn at 2.69, 1 Sn at 2.72, 1 Sn at 2.75", "height_over_the_clean_slab's_outermost_atom_A": 0.24, "most_displaced_atom_of_the_slab": "Al, by 1.99 Å, with its neighbours 1 Al at 2.64, 2 Al at 2.65, 1 Al at 2.76, 1 Al at 2.77, 1 Sn at 2.98 Å", "adatom's_Hirshfeld_moment_muB": 0.0, "change_in_the_work_function_eV": -0.02, "adatom's_rough_share_of_the_motion_along_the_path": 0.06, "atoms_around_the_adatom_A": "W 0.00 0.00 0.00; Al -2.00 1.10 -1.18; Al 2.15 0.81 -1.19; Al -0.29 -2.30 -1.15; Al -0.01 -0.04 -2.66; Sn -2.35 -1.14 0.63; Sn 0.90 2.43 0.83; Sn 2.08 -1.77 0.39; Al -0.90 3.50 -1.30"}, "end of the exchange": {"energy_over_the_lowest_site_eV": -2.426, "nearest_neighbours_A": "1 Al at 2.69, 1 Sn at 2.69, 2 Al at 2.71, 4 Al at 2.74, 1 Al at 2.80, 1 Al at 2.81", "height_over_the_clean_slab's_outermost_atom_A": -1.19, "most_displaced_atom_of_the_slab": "Sn, by 1.71 Å, with its neighbours 1 W at 2.69 Å", "adatom's_Hirshfeld_moment_muB": 0.0, "change_in_the_work_function_eV": -0.01, "atoms_around_the_adatom_A": "W 0.00 0.00 0.00; Al -1.39 -0.80 -2.15; Sn -1.07 -0.58 2.40; Al 1.40 -0.82 -2.17; Al -0.01 1.62 -2.17; Al 2.74 0.01 0.14; Al 1.38 2.37 0.14; Al 1.37 -2.37 0.14; Al -1.37 2.37 0.14; Al -1.38 -2.44 0.11; Al -2.81 0.03 0.10; Al 2.85 1.65 -2.17; Al 0.00 -3.30 -2.17; Al -2.86 1.66 -2.17"}, "rearranged structure": {"energy_over_the_lowest_site_eV": -2.121, "place": "beneath the surface", "nearest_neighbours_A": "1 Al at 2.70, 2 Al at 2.71, 1 Sn at 2.72, 1 Al at 2.74, 1 Al at 2.75, 1 Al at 2.77, 1 Al at 2.83, 1 Al at 2.87, 1 Sn at 2.90", "height_over_the_clean_slab's_outermost_atom_A": -1.14, "most_displaced_atom_of_the_slab": "Al, by 2.85 Å, with its neighbours 2 Al at 2.77, 1 Al at 2.78, 1 Al at 2.79, 1 Al at 2.80, 1 Al at 2.81, 1 Al at 2.82, 1 Sn at 2.84, 1 Al at 2.86, 1 W at 2.87 Å", "adatom's_Hirshfeld_moment_muB": 0.0, "change_in_the_work_function_eV": 0.01, "atoms_around_the_adatom_A": "W 0.00 0.00 0.00; Al -1.36 -0.81 -2.19; Al 1.41 -0.78 -2.17; Al 0.00 1.64 -2.16; Sn 1.14 -0.81 2.33; Al -2.74 0.03 0.08; Al -1.34 -2.40 0.12; Al 1.41 2.38 0.07; Al 2.83 0.01 0.09; Al 1.43 -2.48 0.05; Sn -1.29 2.33 1.15; Al -2.77 1.65 -2.20; Al 0.03 -3.29 -2.23; Al 2.93 1.67 -2.19"}}, "in_the_other_searches": {"PBEsol": {"lowest site": {"nearest_neighbours_A": "3 Al at 2.57, 1 Al at 2.63, 3 Sn at 2.68", "size_of_the_adatom's_moment_muB": 0.0}, "saddle of the easiest hop": {"nearest_neighbours_A": "1 Al at 2.39, 1 Al at 2.52, 1 Al at 2.65, 1 Sn at 2.73, 1 Sn at 2.84", "size_of_the_adatom's_moment_muB": 0.0}}}, "clean_surface": {"work_function_eV": {"r²SCAN+rVV10": 4.32, "PBEsol": 4.22, "RPBE": 4.01}}, "free_atom": {"moment_muB": {"r²SCAN+rVV10": 6.0, "PBEsol": 6.0, "RPBE": 6.0}, "note": "Each is that method's lowest state, while the real atom has 4 unpaired electrons (by ASE's table)."}, "notes_on_the_results": {"doubts": ["r²SCAN+rVV10 converged on a lower saddle than the one given, which the search's last paths don't include, so it may have missed a lower route.", "PBEsol converged on a lower saddle than the one given, which the search's last paths don't include, so it may have missed a lower route.", "The search met a structure in which the atom has gone beneath the surface, or displaced or reacted with its atoms, and which is 2.12 eV lower in r²SCAN+rVV10 and 2.12 eV lower in PBEsol. So any barriers are those of a metastable adatom, and the barrier to that structure, which wasn't calculated, may be lower.", "In r²SCAN+rVV10 a path between sites that is lower than the hop leads down into a rearranged structure, on the corrected potential. It wasn't counted as a hop, so the atom may well sink or react before it hops, and no rates are given.", "At the lowest site one of the slab's atoms has moved by 1.3 Å, so the adatom is partly embedded or the surface has buckled under it."]}, "run_times": ["r²SCAN+rVV10 relaxation of a bulk metal in the DFT code (1 atoms): 7 s on 8 vCPUs (AMD EPYC).", "r²SCAN+rVV10 relaxation of a clean slab (64 atoms): 104 s on 16 vCPUs (AMD EPYC).", "search for sites and paths on the learned potential PET-MAD-S v1.6.0 (65 atoms): 1,170 s on 8 vCPUs (AMD EPYC).", "r²SCAN+rVV10 single points that steer the search in the DFT code, 17 runs (65 atoms): 10 to 18 s each on one H100.", "search for sites and paths on the learned potential PET-MAD-S v1.6.0, corrected to the DFT points so far, 22 runs (65 atoms): 419 to 2,132 s each on 8 vCPUs (AMD EPYC, Intel Xeon).", "r²SCAN+rVV10 points that settle a minimum, and its search for lower states, in the DFT code, 9 runs (65 atoms): 26 to 45 s each on one H100.", "r²SCAN+rVV10 points that settle a saddle, and its search for lower states, in the DFT code, 9 runs (65 atoms): 33 to 74 s each on one H100.", "search for sites and paths on the learned potential PET-MAD-S v1.6.0, corrected to the DFT points so far, 7 runs (65 atoms): 572 to 1,247 s each on 16 vCPUs (AMD EPYC, Intel Xeon).", "r²SCAN+rVV10 single point of a clean slab, with the search for lower states, in the DFT code (64 atoms): 132 s on 16 vCPUs (AMD EPYC).", "r²SCAN+rVV10 states of a free atom in the DFT code (1 atoms): 31 s on 8 vCPUs (AMD EPYC).", "PBEsol relaxation of a bulk metal in the DFT code (1 atoms): 5 s on 8 vCPUs (AMD EPYC).", "PBEsol relaxation of a clean slab, 2 runs (64 atoms): 15 to 123 s each on 16 vCPUs (AMD EPYC, AMD EPYC 9755).", "PBEsol single point of a clean slab, with the search for lower states, in the DFT code (64 atoms): 96 s on 16 vCPUs (AMD EPYC).", "PBEsol states of a free atom in the DFT code (1 atoms): 13 s on 8 vCPUs (AMD EPYC).", "PBEsol points that settle a minimum, and its search for lower states, in the DFT code, 9 runs (65 atoms): 22 to 50 s each on one H100.", "PBEsol points that settle a saddle, and its search for lower states, in the DFT code, 18 runs (65 atoms): 29 to 77 s each on one H100.", "PBEsol single points that steer the search in the DFT code, 9 runs (65 atoms): 9 to 19 s each on one H100.", "RPBE relaxation of a bulk metal in the DFT code (1 atoms): 6 s on 8 vCPUs (AMD EPYC).", "RPBE relaxation of a clean slab, 2 runs (64 atoms): 13 to 85 s each on 16 vCPUs (AMD EPYC).", "RPBE single point of a clean slab, with the search for lower states, in the DFT code (64 atoms): 99 s on 16 vCPUs (AMD EPYC 9755).", "RPBE states of a free atom in the DFT code (1 atoms): 13 s on 8 vCPUs (AMD EPYC).", "RPBE points that settle a minimum, and its search for lower states, in the DFT code (65 atoms): 28 s on one H100.", "RPBE points that settle a saddle, and its search for lower states, in the DFT code, 6 runs (65 atoms): 25 to 62 s each on one H100.", "r²SCAN+rVV10 relaxation of a clean slab (64 atoms): 17 s on one H100.", "r²SCAN+rVV10 single point of a clean slab, with the search for lower states, in the DFT code (64 atoms): 18 s on one H100.", "PBEsol relaxation of a clean slab (64 atoms): 14 s on one H100.", "PBEsol single point of a clean slab, with the search for lower states, in the DFT code (64 atoms): 23 s on one H100.", "RPBE relaxation of a clean slab (64 atoms): 16 s on one H100.", "RPBE single point of a clean slab, with the search for lower states, in the DFT code (64 atoms): 16 s on one H100."]}